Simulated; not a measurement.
{"formula": "Li2SnSe3", "space_group": "Cc", "property": "Bader charges", "method": {"name": "r²SCAN+rVV10, with Bader's analysis of the density", "program": "our DFT code", "known_error": "In our tests on over 100 crystals, our DFT code's and VASP's mean charges of an element differed by 0.01 e in the median, and by about 0.3 e at most, in perchlorates, where our DFT code's match a calculation with all the electrons."}, "notes": ["Sites are numbered by element in the order of the structure's list, and are given only where an element's atoms differ by 0.05 e or more.", "A Bader charge is not an oxidation state: in a salt it's usually smaller, and in an alloy it also counts how the atoms share the space.", "Our own script averages the atoms' charges, and gives any maximum of the density on a bond between two like atoms of a non-metal or metalloid to those atoms.", "The values leave out spin–orbit coupling.", "The remaining notes are on the crystal's structure and ground state.", "The gap in r²SCAN+rVV10 is typically 20 to 30% too narrow, by our tests."], "structure": {"cell": {"a": 12.522, "b": 7.21, "c": 7.826, "beta": 120.98}, "sites": [["Li", "4a", 0, 0.0658, 0], ["Li", "4a", 0.1739, 0.4123, 0.5264], ["Sn", "4a", 0.3172, 0.0852, -0.0068], ["Se", "4a", 0.1235, 0.0972, 0.3746], ["Se", "4a", 0.2921, 0.4174, 0.897], ["Se", "4a", 0.4575, 0.0797, 0.3828]], "relaxed_in": "r²SCAN+rVV10", "starting_structure": "a measured one from the Crystallography Open Database"}, "values": {"mean_charges_e": {"Li": 0.88, "Sn": 1.32, "Se": -1.03}, "charges_of_unlike_sites_e": {"Se1": -1.09, "Se2": -1.09, "Se3": -0.89}, "mean_basin_volumes_Å3": {"Li": 3.8, "Sn": 21.2, "Se": 40.9}}, "ground_state": {"method": "r²SCAN+rVV10", "program": "our DFT code", "energy_above_hull_meV_per_atom": 0, "magnetic_order": "none"}, "run_times": {"this_property": ["Our DFT code, r²SCAN+rVV10 single point with Bader charges (12 atoms, 5×5×5 k-mesh): 16 s on 16 vCPUs (AMD EPYC)."]}}